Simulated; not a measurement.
{"title": "HF replacing OH on (*O)₂SiF(OH), with H₂O as the proton's relay, on amorphous SiO₂ with 4.1 OH per nm², at site 2", "sort": "exchange of an end group", "process": "chemical etching, by neutral molecules or atoms in a vacuum, with no ions, light or solvent", "equation": "(*O)₂SiF(OH) + HF(g) + H₂O(g) → (*O)₂SiF₂ + H₂O(g) + H₂O(g)", "notation": "A star marks an atom that is bound to the rest of the solid, a dot a dangling bond, and (g) one molecule or atom in the gas.", "surface": "amorphous SiO₂ with 4.1 OH per nm². On the reacting Si atom, F took the place of OH. The values are those of this slab's site 2 alone, and a glass's other sites can differ widely, even with the same formula.", "molecules": ["HF, hydrogen fluoride", "H₂O, water"], "series": [{"series": "A molecule breaks one of a surface atom's bonds (the etchant: HF; the surface: amorphous SiO₂ with 4.1 OH per nm²; the site: 2; the bond: to OH; the atom's end groups: F(OH); the atom's bonds to the solid: 2)", "what_changes": "the proton's relay", "here": "H₂O"}, {"series": "A molecule breaks one of a surface atom's bonds (the etchant: HF; the proton's relay: H₂O; the surface: amorphous SiO₂ with 4.1 OH per nm²; the site: 2; the atom's bonds to the solid: 2; the kind of bond: an end group's)", "what_changes": "the atom's end groups", "here": "F(OH), bond to OH"}, {"series": "A molecule breaks one of a surface atom's bonds (the etchant: HF; the proton's relay: H₂O; the atom's end groups: F(OH); the atom's bonds to the solid: 2; the kind of bond: an end group's)", "what_changes": "the surface and its site", "here": "amorphous SiO₂ with 4.1 OH per nm²; site 2; (*O)₂SiF(OH); bond to OH"}], "method": {"slab": "The slab was cut from a glass that the learned potential PET-MAD-S 1.6 quenched from the melt, and that r²SCAN+rVV10 relaxed to zero stress. Its lower part is held, and the cut bonds there are capped with H or OH. That potential chose which silanols to condense, and annealed the top, and r²SCAN+rVV10 then chose among several forms. For this record DFT relaxed all but the 34 held atoms of the slab's 100 (Si₂₉H₁₁O₅₉F), in a periodic cell of 12.05 by 12.04 Å at 91° (1.45 nm²) that is 25 Å high.", "dft": "Plane-wave PAW DFT, with a cutoff of 570 eV (around which the plane waves fade out), the Γ point alone, Gaussian smearing of 0.01 eV and a dipole correction. Each gas is one molecule in a box, at the same cutoff. Structures were converged on r²SCAN+rVV10's own forces, to 0.03 eV/Å unless a doubt says otherwise, by our optimiser, in which a learned potential only chooses the next point. Each energy is then a single point with a search for lower electronic states, magnetic ones included. The values in HSE06-D3(BJ), rev-vdW-DF2, RPBE and ωB97M-V are such single points on r²SCAN+rVV10's structures, and not those methods' own minima or saddles. RPBE has no dispersion term, so can put a state that dispersion binds, as it does a large adsorbed molecule, far too high.", "search": "Paths were searched with the potential PET-MAD (PET-MAD-S 1.6, learned from r²SCAN without spin), with D3(BJ) added. From 1 choice of reacting atoms it relaxed 179 poses with the bonds half made, tried to climb from 27 of them to saddles, and drove the bonds from 16 other starts, and found 33 paths, repeats included. 6 of the lowest paths were then tried in DFT. The record gives one that runs downhill from the gas if there is one, and otherwise the lowest, preferring those without side reactions. Each saddle has a negative curvature in DFT, and was followed down on both sides. A lower path, or another reaction altogether, may exist. Any barrier between the gas and the path's start wasn't searched for in DFT. Beside those counts, a second search from 40 new starts, with another learned potential, offered DFT two further paths. The lowest product was also sought by a second search, from new starts. Adsorbed forms were then sought again, by 236 relaxations on PET-MAD, this time also keeping those in which a proton passes to a base. DFT relaxed none of the new forms.", "clusters": "A value “on a cluster” is the slab's in ωB97M-V, plus the named method's less ωB97M-V's on H6F2O4Si, which is cut from each structure around the reacting atoms, with H on its 2 cut bonds. A gas is its own cluster. Those runs are the DFT code's, all-electron and scalar-relativistic, with the functionals in x2c-TZVPPall with added diffuse functions, and with no counterpoise correction. CCSD(T) is on restricted Hartree–Fock orbitals, with a frozen core and frozen natural orbitals, in x2c-TZVPPall, and MP2 adds the step to x2c-QZVPPall with diffuse functions, without extrapolating. Whatever the cluster leaves out, such as most of a molecule's binding by dispersion, stays the hybrid's. As a test of the cut, the change from r²SCAN+rVV10 to ωB97M-V in the reaction energy differs by 0.00 eV between cluster and slab, or 1% of that value.", "zero_point_terms": "They are harmonic, from the vibrations of 11 atoms at and around the reacting bonds, with all the others held.", "warnings": "The optimiser's points go through the program's interface for dynamics, which can warn of a trajectory's energy whenever the search jumps to an unrelated structure. A real change of electronic state at a given structure shows against its single point, and is then listed as a doubt."}, "known_errors": ["Where 17 saddles from the same search were set against experiments, mostly for small molecules on silicon and metals, r²SCAN+rVV10's energy from the gas was off by 0.38 eV on average (70% of their mean size), and too low in 16. Against seven measured activation energies of eliminations from silanes, halodisilanes and germanes in the gas, r²SCAN+rVV10 with zero-point terms was off by 0.18 eV on average (8%), and missed our mark on the changes between like reactions (0.28 eV off, or about 100% of their mean size). On those molecules ωB97M-V (7%) and CCSD(T) (5%) met our marks. The highest step of one atom's removal didn't predict the measured activation energies of eight whole etches of Si and SiO₂, and missed our mark. Three of those, all by halogens or their atoms, had a stage for which no path to a stable product was found, and the other five were off by 0.8 eV on average (about 80%).", "In a random 44 steps with a whole barrier, a harder search from another seed moved that by a mean 0.04 eV (3%), and lowered no highest saddle by over 0.05 eV, but in two it found only a barrier 0.3 or 0.5 eV (5 or 48%) higher. Of eight with a partial or stray path, it lowered one by 1.05 eV (75% of those barriers' mean). Of 11 with no barrier, it gave a saddle in one. ", "Energies are electronic ones, extrapolated to no smearing, with no zero-point, thermal or entropy terms and no spin–orbit coupling. They hold for this slab and coverage, and the slab's size wasn't varied for this case.", "A lower adsorbed form may still lie nearby. "], "doubts": ["This is one patch of 1.5 nm² of one glass, whose sites differ from each other and from other patches'. It has strained small rings, and hollows about 5 Å deep."], "reacting_bonds": {"mechanism_searched": "The reacting Si atom gains F, and the O atom from which it parts gains H. The proton goes by way of H₂O, which takes it and gives up one of its own.", "site_and_mechanism": "by a relay", "bonds_to_form": ["Si72–F101", "O103–H102", "O94–H104"], "bonds_to_break": ["F101–H102", "O103–H104", "Si72–O94"]}, "outcome": "One saddle was found on the path. After that the new bonds are made, but what leaves had to be dragged off, and fell back when it was let go, so the path's end is no minimum. The path's end lies 0.08 eV above the saddle, so the whole step needs more than its barrier. The step's largest rise is from intermediate 1 to the products apart.", "values": [{"quantity": "barrier, for a part of the step", "definition": "The energy of the saddle less that of the adsorbed complex. The path itself starts 0.24 eV above the latter, and no barrier between those two was calculated.", "eV": {"r²SCAN+rVV10": 0.59, "CCSD(T) on a cluster": 0.66, "HSE06-D3(BJ)": 0.65, "rev-vdW-DF2": 0.56, "RPBE": 0.76, "ωB97M-V": 0.58}, "agreement": "The slab's 4 methods with dispersion span 0.09 eV, or 15% of r²SCAN+rVV10's value.", "zero_point_term_to_add_eV": {"r²SCAN+rVV10": -0.02}}, {"quantity": "saddle's energy from the gas, for a part of the step", "definition": "The energy of the saddle less that of the reactants apart. It's negative where the saddle lies below the gas's level.", "eV": {"r²SCAN+rVV10": -0.83, "CCSD(T) on a cluster": -0.5, "HSE06-D3(BJ)": -0.57, "rev-vdW-DF2": -0.68, "RPBE": 0.24, "ωB97M-V": -0.64}, "agreement": "The slab's 4 methods with dispersion agree on the sign, and span 0.26 eV, or 31% of r²SCAN+rVV10's value. RPBE, without dispersion, has the opposite sign to r²SCAN+rVV10.", "zero_point_term_to_add_eV": {"r²SCAN+rVV10": 0.18}}, {"quantity": "largest rise", "definition": "Each method's own largest rise from one state to a later one, between the reactants and the products, among the states that it calculated. In r²SCAN+rVV10 it's from intermediate 1 to the products apart.", "eV": {"r²SCAN+rVV10": 1.19, "CCSD(T) on a cluster": 1.0, "HSE06-D3(BJ)": 1.07, "rev-vdW-DF2": 1.05, "RPBE": 0.76, "ωB97M-V": 1.1}, "agreement": "The slab's 4 methods with dispersion span 0.14 eV, or 12% of r²SCAN+rVV10's value.", "zero_point_term_to_add_eV": {"r²SCAN+rVV10": -0.21}}, {"quantity": "adsorption energy", "definition": "The energy of the adsorbed complex less that of the reactants apart. It's negative where the gas binds, before it reacts. Only places near the reacting sites were searched.", "eV": {"r²SCAN+rVV10": -1.43, "CCSD(T) on a cluster": -1.16, "HSE06-D3(BJ)": -1.21, "rev-vdW-DF2": -1.24, "RPBE": -0.53, "ωB97M-V": -1.22}, "agreement": "The slab's 4 methods with dispersion agree on the sign, and span 0.22 eV, or 15% of r²SCAN+rVV10's value. RPBE, without dispersion, has the same sign as r²SCAN+rVV10.", "zero_point_term_to_add_eV": {"r²SCAN+rVV10": 0.2}}, {"quantity": "reaction energy", "definition": "The energy of the products apart less that of the reactants apart. It's negative where the step releases energy. The surface after was relaxed from this path's end, and may not be in its lowest form.", "eV": {"r²SCAN+rVV10": -0.29, "CCSD(T) on a cluster": -0.28, "HSE06-D3(BJ)": -0.16, "rev-vdW-DF2": -0.2, "RPBE": -0.17, "ωB97M-V": -0.27}, "agreement": "The slab's 4 methods with dispersion agree on the sign, and span 0.13 eV, or 45% of r²SCAN+rVV10's value. RPBE, without dispersion, has the same sign as r²SCAN+rVV10.", "zero_point_term_to_add_eV": {"r²SCAN+rVV10": 0.01}}], "notes": ["The path was built on another form of the surface, to which the potential relaxed it. In DFT that lies 0.04 eV below the prepared one, whose place it takes as the reference.", "Where two minima follow each other on the path, the saddle between them wasn't located. They can differ in conformation or in bonding.", "A separate search over sites and conformers found no product of this equation alone that lies more than 0.05 eV below this path's.", "No rate is given, since the barrier or the vibrations that were calculated don't support one."], "states": {"about": "All of these are r²SCAN+rVV10's, unless a key names another method. An atom's number is its place in the cell, and a bonded neighbour is any atom within about 1.3 times the sum of the covalent radii, which at a saddle can be a mere contact. Energies count from the surface before the step, with any arriving gas far away. An imaginary wavenumber is from DFT's curvature along a direction that the optimiser's model gave, so its size is a lower limit. Stiff vibrations are the harmonic ones above 1300 cm⁻¹, of the atoms around the reacting bonds alone. A slab's gap and edges are those of the whole thin slab at its k-points, surface states and underside included, so they aren't the material's own. Where a molecule has no bound empty level, its LUMO is a state of its box. The dipole is the whole cell's, and is positive where its positive end is on top.", "in_order": [{"state": "the surface before the step", "is": "a minimum", "lengths_Å": {"Si72–O94": 1.59}, "stiff_vibrations_per_cm": [3561], "bonded_neighbours_Å": {"Si72": "F100 1.59, O94 1.59, O70 1.61, O60 1.63", "O94": "H95 0.97, Si72 1.59"}, "bader_charges_e": {"Si72": 3.36, "O94": -1.49}, "gap_eV": {"r²SCAN+rVV10": 6.39, "HSE06-D3(BJ)": 7.5}, "band_edges_from_the_vacuum_eV": {"r²SCAN+rVV10": {"highest_filled": -8.2, "lowest_empty": -1.81}, "HSE06-D3(BJ)": {"highest_filled": -9.13, "lowest_empty": -1.63}}, "dipole_e_Å": -0.42}, {"state": "the first arriving gas", "is": "a molecule of HF", "lengths_Å": {"F101–H102": 0.92}, "stiff_vibrations_per_cm": [4095], "bonded_neighbours_Å": {"F101": "H102 0.92", "H102": "F101 0.92"}, "bader_charges_e": {"F101": -0.72, "H102": 0.72}, "homo_lumo_gap_eV": {"r²SCAN+rVV10": 9.73, "HSE06-D3(BJ)": 10.74}}, {"state": "the second arriving gas", "is": "a molecule of H₂O", "lengths_Å": {"O103–H104": 0.96}, "stiff_vibrations_per_cm": [1643, 3811, 3912], "bonded_neighbours_Å": {"O103": "H104 0.96, H105 0.96", "H104": "O103 0.96"}, "bader_charges_e": {"O103": -1.14, "H104": 0.57}, "homo_lumo_gap_eV": {"r²SCAN+rVV10": 7.22, "HSE06-D3(BJ)": 7.97}}, {"state": "the adsorbed complex", "is": "a minimum off the path, the lowest that was found with the gas whole, which may lie at another site", "energy_eV": -1.43, "lengths_Å": {"O103–H102": 1.38, "F101–H102": 1.02, "O103–H104": 0.97, "F101–H97": 1.7, "H105–O98": 1.88}, "stiff_vibrations_per_cm": [1369, 1681, 2263, 3386, 3547, 3633], "bonded_neighbours_Å": {"H97": "O96 0.98", "O98": "H99 0.96, Si79 1.64", "F101": "H102 1.02", "H102": "F101 1.02", "O103": "H104 0.97, H105 0.98", "H104": "O103 0.97", "H105": "O103 0.98"}, "bader_charges_e": {"H97": 0.66, "O98": -1.43, "F101": -0.78, "H102": 0.72, "O103": -1.2, "H104": 0.62, "H105": 0.63, "sum over the atoms from the gas": -0.01}, "gap_eV": {"r²SCAN+rVV10": 6.39, "HSE06-D3(BJ)": 7.52}, "dipole_e_Å": -0.64}, {"state": "the path's start", "is": "a minimum", "energy_eV": -1.18, "lengths_Å": {"Si72–F101": 3.94, "O103–H102": 1.5, "O94–H104": 1.89, "F101–H102": 0.98, "O103–H104": 0.97, "Si72–O94": 1.61}}, {"state": "the saddle", "is": "a saddle", "energy_eV": -0.83, "lengths_Å": {"Si72–F101": 1.82, "O103–H102": 1.07, "O94–H104": 1.65, "F101–H102": 1.33, "O103–H104": 1.02, "Si72–O94": 1.66}, "angles_deg": {"H102–F101–Si72": 118, "O94–Si72–F101": 85, "F101–H102–O103": 156, "H104–O103–H102": 94, "O103–H104–O94": 141, "Si72–O94–H104": 119}, "imaginary_wavenumber_per_cm": 190, "stiff_vibrations_per_cm": [1452, 1635, 2231, 2983, 3601, 3695], "bonded_neighbours_Å": {"Si72": "F100 1.63, F101 1.82, O60 1.65, O94 1.66, O70 1.71", "O94": "H95 0.97, Si72 1.66", "F101": "Si72 1.82", "H102": "O103 1.07", "O103": "H105 0.98, H104 1.02, H102 1.07", "H104": "O103 1.02"}, "bader_charges_e": {"Si72": 3.37, "O94": -1.44, "F101": -0.83, "H102": 0.7, "O103": -1.22, "H104": 0.68}, "gap_eV": {"r²SCAN+rVV10": 6.12, "HSE06-D3(BJ)": 7.25}, "dipole_e_Å": -0.55}, {"state": "intermediate 1", "is": "a minimum", "energy_eV": -1.48, "lengths_Å": {"Si72–F101": 1.63, "O103–H102": 0.96, "O94–H104": 0.99, "F101–H102": 2.71, "O103–H104": 1.7, "Si72–O94": 1.92}, "stiff_vibrations_per_cm": [1651, 1710, 3268, 3541, 3685, 3856], "bonded_neighbours_Å": {"Si72": "F101 1.63, F100 1.66, O60 1.63, O70 1.64, O94 1.92", "O94": "H95 0.98, H104 0.99, Si72 1.92", "F101": "Si72 1.63", "H102": "O103 0.96", "O103": "H102 0.96, H105 0.97", "H104": "O94 0.99"}, "bader_charges_e": {"Si72": 3.38, "O94": -1.33, "F101": -0.86, "H102": 0.6, "O103": -1.2, "H104": 0.67}, "gap_eV": {"r²SCAN+rVV10": 6.38, "HSE06-D3(BJ)": 7.49}, "dipole_e_Å": -0.55}, {"state": "the path's end", "is": "no minimum, but the point to which the atoms were dragged", "energy_eV": -0.75, "lengths_Å": {"Si72–F101": 1.57, "O103–H102": 0.96, "O94–H104": 0.97, "F101–H102": 3.84, "O103–H104": 2.0, "Si72–O94": 3.92}}, {"state": "the surface after the step", "is": "a minimum", "lengths_Å": {"Si72–F101": 1.58}, "bonded_neighbours_Å": {"Si72": "F101 1.58, F100 1.58, O60 1.59, O70 1.61", "F101": "Si72 1.58"}, "bader_charges_e": {"Si72": 3.38, "F101": -0.86}, "gap_eV": {"r²SCAN+rVV10": 6.33, "HSE06-D3(BJ)": 7.45}, "band_edges_from_the_vacuum_eV": {"r²SCAN+rVV10": {"highest_filled": -8.29, "lowest_empty": -1.96}, "HSE06-D3(BJ)": {"highest_filled": -9.22, "lowest_empty": -1.77}}, "dipole_e_Å": -0.54}, {"state": "the first leaving gas", "is": "a molecule of H₂O", "lengths_Å": {"O94–H104": 0.96}, "stiff_vibrations_per_cm": [1641, 3813, 3913], "bonded_neighbours_Å": {"O94": "H95 0.96, H104 0.96", "H104": "O94 0.96"}, "bader_charges_e": {"O94": -1.14, "H104": 0.57}, "homo_lumo_gap_eV": {"r²SCAN+rVV10": 7.22, "HSE06-D3(BJ)": 7.97}}, {"state": "the second leaving gas", "is": "a molecule of H₂O", "lengths_Å": {"O103–H102": 0.96}, "stiff_vibrations_per_cm": [1642, 3811, 3912], "bonded_neighbours_Å": {"H102": "O103 0.96", "O103": "H102 0.96, H105 0.96"}, "bader_charges_e": {"H102": 0.57, "O103": -1.14}, "homo_lumo_gap_eV": {"r²SCAN+rVV10": 7.22, "HSE06-D3(BJ)": 7.97}}]}, "structures": {"about": "Positions in Å of the reacting groups and the atoms that hold them, with the vacuum along +z. The minima and saddles are r²SCAN+rVV10's. The slab is periodic in its plane, so two bonded atoms may be printed a cell apart.", "the path's start": "O60 7.93 6.07 13.17; O70 9.70 7.20 14.78; Si72 8.22 6.57 14.70; O94 7.11 7.58 15.28; H95 7.16 8.54 15.13; F100 8.20 5.29 15.62; F101 5.26 4.21 15.81; H102 4.93 5.11 15.60; O103 4.49 6.53 15.34; H104 5.29 7.06 15.21; H105 3.87 6.72 14.63", "the saddle": "O60 7.96 5.98 13.11; O70 9.51 7.07 14.74; Si72 8.00 6.28 14.73; O94 7.10 7.54 15.33; H95 7.47 8.44 15.29; F100 8.55 5.10 15.72; F101 6.45 5.33 14.87; H102 5.31 6.01 14.96; O103 4.68 6.85 15.18; H104 5.46 7.51 15.20; H105 4.01 7.05 14.50", "the surface after the step": "O60 7.99 5.93 13.02; O70 9.72 6.72 14.92; Si72 8.61 5.65 14.46; F100 9.33 4.24 14.48; F101 7.45 5.60 15.52"}, "run_times": ["r²SCAN+rVV10 relaxation, with the learned potential PET-MAD choosing the steps, 15 runs (99 to 105 atoms): 34 to 415 s each on 16 vCPUs (AMD EPYC, AMD EPYC 9755, Intel Xeon).", "r²SCAN+rVV10 single point, with a search for lower electronic states, 19 runs (99 to 105 atoms): 43 to 136 s each on 16 vCPUs (AMD EPYC, AMD EPYC 9755, Intel Xeon).", "search for the step's paths with the learned potential PET-MAD and D3(BJ) (105 atoms): 5,325 s on 16 vCPUs (Intel Xeon).", "starts for a second search with the learned potential PET-MAD and D3(BJ) (105 atoms): 333 s on 8 vCPUs (AMD EPYC).", "searches for saddles and their ends with a learned potential, and not DFT (105 atoms): 40 s on one shared H100.", "single points on a second search's paths with the learned potential PET-MAD and D3(BJ) (105 atoms): 181 s on 4 vCPUs (Intel Xeon).", "r²SCAN+rVV10 relaxation of a molecule in the DFT code, with the learned potential PET-MAD choosing the steps, 4 runs (2 to 3 atoms): 11 to 33 s each on 8 vCPUs (AMD EPYC, AMD EPYC 9755).", "r²SCAN+rVV10 single point of a molecule in the DFT code, with a search for lower electronic states, 4 runs (2 to 3 atoms): 12 to 35 s each on 8 vCPUs (AMD EPYC, AMD EPYC 9755).", "r²SCAN+rVV10 search for saddles and their ends in the DFT code, with the learned potential PET-MAD choosing the steps (105 atoms): 2,897 s on 16 vCPUs (Intel Xeon).", "search for the lowest product with the learned potential PET-MAD and D3(BJ), 2 runs (102 to 105 atoms): 642 to 643 s each on 16 vCPUs (AMD EPYC, Intel Xeon).", "first guesses at the step's saddles with the learned potential PET-MAD and D3(BJ) (102 atoms): 500 s on 16 vCPUs (AMD EPYC).", "relaxations with a learned potential, and not DFT (99 atoms): 49 s on one shared H100.", "checks of the proposed structures with the learned potential PET-MAD and D3(BJ) (102 atoms): 107 s on 8 vCPUs (AMD EPYC).", "rev-vdW-DF2 single point of a molecule in the DFT code, with a search for lower electronic states, 4 runs (2 to 3 atoms): 9 to 57 s each on 8 vCPUs (AMD EPYC, AMD EPYC 9755, Intel Xeon).", "RPBE single point of a molecule in the DFT code, with a search for lower electronic states, 4 runs (2 to 3 atoms): 6 to 35 s each on 8 vCPUs (AMD EPYC, AMD EPYC 9755, Intel Xeon).", "HSE06-D3(BJ) single point of a molecule in the DFT code, with a search for lower electronic states, 4 runs (2 to 3 atoms): 12 to 68 s each on 8 vCPUs (AMD EPYC, Intel Xeon).", "ωB97M-V single point of a molecule in the DFT code, with a search for lower electronic states, 4 runs (2 to 3 atoms): 30 to 126 s each on 8 vCPUs (AMD EPYC, AMD EPYC 9755).", "rev-vdW-DF2 single point, with a search for lower electronic states (100 atoms): 66 s on 16 vCPUs (AMD EPYC 9755).", "RPBE single point, with a search for lower electronic states (100 atoms): 49 s on 16 vCPUs (Intel Xeon).", "HSE06-D3(BJ) single point, with a search for lower electronic states (100 atoms): 151 s on 16 vCPUs (AMD EPYC).", "ωB97M-V single point, with a search for lower electronic states (100 atoms): 458 s on 16 vCPUs (AMD EPYC).", "rev-vdW-DF2 single points on 4 structures in the DFT code, with a search for lower electronic states (105 atoms): 111 s on 16 vCPUs (AMD EPYC).", "RPBE single points on 4 structures in the DFT code, with a search for lower electronic states (105 atoms): 163 s on 16 vCPUs (Intel Xeon).", "HSE06-D3(BJ) single points on 4 structures in the DFT code, with a search for lower electronic states (105 atoms): 1,290 s on 16 vCPUs (AMD EPYC 9755).", "ωB97M-V single points on 4 structures in the DFT code, with a search for lower electronic states (105 atoms): 1,645 s on 16 vCPUs (AMD EPYC).", "r²SCAN+rVV10 force constants by finite differences in the DFT code, 5 runs (99 to 105 atoms): 207 to 1,073 s each on 16 vCPUs (AMD EPYC, Intel Xeon).", "r²SCAN+rVV10 force constants by finite differences in the DFT code, 4 runs (2 to 3 atoms): 25 to 123 s each on 8 vCPUs (AMD EPYC, AMD EPYC 9755).", "search for adsorbed complexes with the learned potential PET-MAD and D3(BJ), 2 runs (105 atoms): 890 to 1,144 s each on 16 vCPUs (AMD EPYC, Intel Xeon).", "single points of a molecule or a capped cluster in HSE06-D3(BJ), ωB97M-V, r²SCAN+rVV10, in a triple-zeta basis, in the DFT code, 9 runs (2 to 13 atoms): 3 to 26 s each on 8 vCPUs (AMD EPYC, Intel Xeon).", "CCSD(T) of a molecule or a capped cluster in a triple-zeta basis, with MP2 in a quadruple-zeta one, in the DFT code, 6 runs (2 to 8 atoms): 4 to 51 s each on 8 vCPUs (AMD EPYC, Intel Xeon).", "CCSD(T) of a molecule or a capped cluster in a triple-zeta basis, with MP2 in a quadruple-zeta one, in the DFT code, 3 runs (13 atoms): 26 to 38 s each on 16 vCPUs (AMD EPYC)."]}